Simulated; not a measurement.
{"material": "amorphous Ta₀.₆La₀.₄O₂.₁ on AlGaAs₂", "family": "amorphous insulators on silicon, germanium and other cubic channels", "design": {"channel": "AlGaAs2", "host": "Ta", "guest": "La", "share": 0.4, "nitrogen": 0}, "what": "one periodic stack of amorphous Ta₀.₆La₀.₄O₂.₁ and AlGaAs₂(001), with two interfaces", "formula": "Al24Ga24La16Ta24As40O96", "method": "A stack is periodic, with two abrupt interfaces on AlGaAs₂(001), and has no native oxide, interlayer, hydrogen or fixed charge. Both of the channel's faces end in Al and Ga. The insulator has just enough extra anions to take the electrons of the faces' cut bonds. The channel is an unstrained, ordered cell of eight atoms, and not a random alloy. The insulator was melted and quenched between the faces by the learned potential PET-MAD, with every mass set to 25 u, under restraints that keep the channel whole, its back bonds free of anions, the anions apart and the film unpolarised. Then r²SCAN relaxed it for up to about eight steps at one k-point, with the channel's inner planes held, and lined up the two sides by the potentials at their atoms. The insulator's edges are medians over 6 cells of the glass alone, which PET-MAD quenched and r²SCAN relaxed. They are from PBE0 with 1/ε∞ of exact exchange, in one snapshot of PET-MAD's zero-point and 300 K vibrations. The channel's edges are HSE06's at r²SCAN's lattice, with the valence edge raised as spin–orbit coupling raises r²SCAN's. The code is our DFT code, but for the channel's lattice and spin–orbit shift and the glass's ε∞, which are VASP's.", "check_against_measurements": {"summary": "This method failed its check, against internal photoemission from one group on 12 channels and photoemission from seven groups on silicon. Between channels, a change in the insulator's conduction edge over the channel's valence edge was 0.68 eV off (root mean square), where 0.5 was allowed and predicting no change gives 0.70. A change of insulator was 0.69 eV off for electrons, against 0.64, and 0.87 for holes, against 0.92. Without silica, both were about twice as far off as predicting no change. Against internal photoemission, the conduction edges of insulators other than silica lay 0.5 eV too low on silicon, on average, and 0.5 eV too high on germanium. Barriers for holes were 0.7 eV too high on average, and Al₂O₃'s and HfO₂'s on silicon 0.9 to 2.3 eV too high. Nine of the alloy channels weren't compared, SiGe among them. The channel's gap, which the barrier for electrons subtracts, is unchecked, as are the density, the permittivity and the bonds.", "properties": {}}, "caveats": ["The potential feels no long-range field, and it sets where the ions near the interface end up, and so the interface's dipole. Melting eight pairs again in r²SCAN moved their mean barriers by up to 0.7 eV, and the standard errors leave that out.", "A stack has a gap if r²SCAN gives it over 0.3 eV at its one k-point. The others are averaged in, and the mean is unsound if they are the majority.", "By our own rule, a cell is partly crystallised if its cations' strongest Bragg peak is over half a perfect crystal's. Glassy ones have 0.15 to 0.4 of it, and some lie between.", "The hybrid's gaps of these glasses can miss those of real films by about 2 eV either way. Silica's is 9.9 eV against a measured 8.9 (Afanas'ev and Stesmans, 2000)."], "this_stack": {"electron_barrier_ev": 0.957, "hole_barrier_ev": 3.172, "r2scan_gap_at_one_k_point_ev": 2.015}, "mean_of_all_stacks": {"electron_barrier_ev": 1.019, "hole_barrier_ev": 3.111, "percent_with_a_gap": 100.0}, "partly_crystallised": false, "strongest_bragg_peak_of_the_cations": 0.302, "mean_atom_of_the_channel_faces": {"bonds_to_insulator_anions": 2.0, "bonds_to_insulator_cations": 0.0, "bonds_along_the_face": 0.0, "share_with_under_four_bonds": 0.0}, "largest_force_left_ev_angstrom": 0.048, "quench_ps": 13.8, "structure_from_learned_potential": {"lattice_angstrom": [[11.347, 0.0, 0.0], [0.0, 11.347, 0.0], [0.0, 0.0, 33.452]], "sites_fractional": [["Al", 0.9506, 0.9954, 0.4437], ["Ga", 0.2756, 0.2819, 0.4287], ["Al", 0.9738, 0.4764, 0.4259], ["Ga", 0.265, 0.7795, 0.4219], ["Al", 0.4802, 0.9692, 0.4232], ["Ga", 0.7663, 0.2652, 0.4092], ["Al", 0.477, 0.4924, 0.4177], ["Ga", 0.7743, 0.7652, 0.4232], ["As", 0.1243, 0.3745, 0.3855], ["As", 0.3744, 0.1275, 0.3858], ["As", 0.1097, 0.8916, 0.3891], ["As", 0.3614, 0.6275, 0.3788], ["As", 0.6185, 0.3798, 0.3769], ["As", 0.8851, 0.1135, 0.3826], ["As", 0.6258, 0.8664, 0.3815], ["As", 0.8824, 0.6237, 0.382], ["Al", 0.0049, 0.247, 0.3403], ["Ga", 0.2429, 0.0022, 0.3433], ["Al", 0.0067, 0.7567, 0.3416], ["Ga", 0.2441, 0.4985, 0.3387], ["Al", 0.4949, 0.2445, 0.339], ["Ga", 0.7476, 0.9956, 0.3397], ["Al", 0.4983, 0.7459, 0.3391], ["Ga", 0.7524, 0.5055, 0.3382], ["As", 0.1246, 0.125, 0.2968], ["As", 0.3754, 0.375, 0.2968], ["As", 0.1246, 0.625, 0.2968], ["As", 0.3754, 0.875, 0.2968], ["As", 0.6246, 0.125, 0.2968], ["As", 0.8754, 0.375, 0.2968], ["As", 0.6246, 0.625, 0.2968], ["As", 0.8754, 0.875, 0.2968], ["Al", 0.0, 0.0, 0.2544], ["Ga", 0.25, 0.25, 0.2544], ["Al", 0.0, 0.5, 0.2544], ["Ga", 0.25, 0.75, 0.2544], ["Al", 0.5, 0.0, 0.2544], ["Ga", 0.75, 0.25, 0.2544], ["Al", 0.5, 0.5, 0.2544], ["Ga", 0.75, 0.75, 0.2544], ["As", 0.1246, 0.375, 0.212], ["As", 0.3754, 0.125, 0.212], ["As", 0.1246, 0.875, 0.212], ["As", 0.3754, 0.625, 0.212], ["As", 0.6246, 0.375, 0.212], ["As", 0.8754, 0.125, 0.212], ["As", 0.6246, 0.875, 0.212], ["As", 0.8754, 0.625, 0.212], ["Al", 0.0, 0.25, 0.1696], ["Ga", 0.25, 0.0, 0.1696], ["Al", 0.0, 0.75, 0.1696], ["Ga", 0.25, 0.5, 0.1696], ["Al", 0.5, 0.25, 0.1696], ["Ga", 0.75, 0.0, 0.1696], ["Al", 0.5, 0.75, 0.1696], ["Ga", 0.75, 0.5, 0.1696], ["As", 0.1246, 0.125, 0.1272], ["As", 0.3754, 0.375, 0.1272], ["As", 0.1246, 0.625, 0.1272], ["As", 0.3754, 0.875, 0.1272], ["As", 0.6246, 0.125, 0.1272], ["As", 0.8754, 0.375, 0.1272], ["As", 0.6246, 0.625, 0.1272], ["As", 0.8754, 0.875, 0.1272], ["Al", 0.9939, 0.001, 0.0839], ["Ga", 0.2515, 0.2517, 0.0827], ["Al", 0.0037, 0.4963, 0.0844], ["Ga", 0.2503, 0.7531, 0.0867], ["Al", 0.5008, 0.9997, 0.0831], ["Ga", 0.7539, 0.2455, 0.0834], ["Al", 0.498, 0.4995, 0.0855], ["Ga", 0.7503, 0.7565, 0.0824], ["As", 0.1266, 0.3773, 0.0386], ["As", 0.3734, 0.1203, 0.0402], ["As", 0.1198, 0.8696, 0.045], ["As", 0.3768, 0.6328, 0.0446], ["As", 0.6212, 0.371, 0.0433], ["As", 0.8739, 0.1214, 0.0366], ["As", 0.6249, 0.8836, 0.0368], ["As", 0.8843, 0.6274, 0.0433], ["Al", 0.0199, 0.2308, 0.9959], ["Ga", 0.2211, 0.0049, 0.002], ["Al", 0.0265, 0.7299, 0.9993], ["Ga", 0.2371, 0.5341, 0.0022], ["Al", 0.5152, 0.2331, 0.0002], ["Ga", 0.7289, 0.0232, 0.9888], ["Al", 0.5181, 0.7283, 0.0001], ["Ga", 0.7356, 0.5181, 0.0083], ["O", 0.1328, 0.1361, 0.9818], ["O", 0.9231, 0.0503, 0.6707], ["O", 0.3117, 0.734, 0.6804], ["O", 0.3207, 0.5164, 0.9528], ["O", 0.9849, 0.4599, 0.5985], ["O", 0.9128, 0.6405, 0.6581], ["O", 0.8955, 0.6672, 0.8182], ["La", 0.8142, 0.818, 0.527], ["O", 0.5313, 0.4161, 0.5982], ["O", 0.7761, 0.1061, 0.7438], ["O", 0.571, 0.554, 0.7927], ["Ta", 0.5641, 0.1662, 0.915], ["La", 0.4195, 0.6103, 0.572], ["O", 0.5276, 0.1934, 0.7274], ["O", 0.3442, 0.3508, 0.5594], ["O", 0.7626, 0.4865, 0.5124], ["La", 0.2454, 0.4327, 0.8049], ["O", 0.9524, 0.2937, 0.5226], ["O", 0.7565, 0.9865, 0.9343], ["Ta", 0.7148, 0.9299, 0.879], ["O", 0.7008, 0.2661, 0.5322], ["Ta", 0.8306, 0.1672, 0.6914], ["Ta", 0.4007, 0.3345, 0.5074], ["O", 0.3246, 0.7817, 0.5943], ["O", 0.5307, 0.7911, 0.757], ["O", 0.7177, 0.9169, 0.8202], ["Ta", 0.4573, 0.6731, 0.7879], ["O", 0.026, 0.5187, 0.4724], ["La", 0.9064, 0.8677, 0.7986], ["Ta", 0.5002, 0.0987, 0.6778], ["O", 0.8831, 0.2994, 0.6572], ["O", 0.6793, 0.1494, 0.6656], ["O", 0.8946, 0.4039, 0.7981], ["O", 0.4065, 0.3819, 0.4458], ["O", 0.3352, 0.143, 0.6971], ["O", 0.4167, 0.9718, 0.6515], ["Ta", 0.9557, 0.0959, 0.5493], ["Ta", 0.9799, 0.1254, 0.8612], ["La", 0.5927, 0.4398, 0.7258], ["Ta", 0.8172, 0.3369, 0.4982], ["La", 0.2633, 0.539, 0.6901], ["O", 0.8619, 0.3751, 0.441], ["O", 0.3347, 0.5891, 0.7622], ["O", 0.2602, 0.9436, 0.9529], ["O", 0.9557, 0.4938, 0.8988], ["La", 0.6077, 0.0562, 0.7818], ["O", 0.7657, 0.4843, 0.8662], ["Ta", 0.3861, 0.4055, 0.9163], ["Ta", 0.2989, 0.8511, 0.6425], ["O", 0.0823, 0.7739, 0.8913], ["La", 0.2414, 0.1291, 0.9194], ["O", 0.9178, 0.2616, 0.8796], ["O", 0.7596, 0.3346, 0.7283], ["O", 0.895, 0.9701, 0.862], ["O", 0.4879, 0.2062, 0.6335], ["O", 0.2039, 0.5493, 0.5386], ["Ta", 0.9159, 0.52, 0.8389], ["Ta", 0.84, 0.3738, 0.9204], ["La", 0.1341, 0.3506, 0.5644], ["O", 0.0858, 0.5162, 0.8374], ["O", 0.2342, 0.2245, 0.7898], ["O", 0.7514, 0.4873, 0.6399], ["O", 0.0001, 0.7265, 0.5262], ["O", 0.0395, 0.0312, 0.9092], ["O", 0.3803, 0.872, 0.4401], ["Ta", 0.6357, 0.1225, 0.4994], ["O", 0.2044, 0.7094, 0.4677], ["Ta", 0.6561, 0.8108, 0.7139], ["O", 0.6937, 0.2461, 0.8019], ["O", 0.455, 0.0479, 0.9215], ["O", 0.4028, 0.7282, 0.835], ["Ta", 0.9315, 0.4765, 0.6489], ["O", 0.9231, 0.1383, 0.808], ["La", 0.3794, 0.8506, 0.9046], ["O", 0.0708, 0.4459, 0.6794], ["O", 0.5308, 0.4923, 0.9025], ["Ta", 0.7164, 0.66, 0.6369], ["Ta", 0.3609, 0.2281, 0.748], ["La", 0.9395, 0.8619, 0.6346], ["O", 0.5819, 0.9678, 0.7086], ["O", 0.3813, 0.0709, 0.7787], ["O", 0.6367, 0.0832, 0.8703], ["O", 0.4782, 0.7486, 0.9509], ["O", 0.5036, 0.4711, 0.513], ["O", 0.5668, 0.6609, 0.6192], ["Ta", 0.6307, 0.5878, 0.4955], ["Ta", 0.2377, 0.0625, 0.8131], ["O", 0.3271, 0.4757, 0.8655], ["O", 0.7853, 0.8349, 0.7442], ["O", 0.3181, 0.5127, 0.6237], ["O", 0.6193, 0.145, 0.9737], ["O", 0.1391, 0.1603, 0.8523], ["O", 0.1194, 0.9644, 0.797], ["La", 0.1247, 0.2362, 0.6817], ["O", 0.849, 0.1681, 0.583], ["O", 0.4856, 0.1955, 0.513], ["O", 0.4554, 0.2863, 0.9548], ["O", 0.2372, 0.2935, 0.6289], ["O", 0.7081, 0.0101, 0.5285], ["O", 0.5681, 0.0364, 0.459], ["O", 0.2519, 0.2856, 0.486], ["O", 0.588, 0.6952, 0.5329], ["O", 0.4384, 0.4076, 0.6803], ["O", 0.698, 0.2884, 0.9094], ["La", 0.5927, 0.3917, 0.8423], ["O", 0.9595, 0.0592, 0.4912], ["O", 0.9387, 0.9422, 0.5702], ["O", 0.6461, 0.6446, 0.7002], ["O", 0.2311, 0.3342, 0.9158], ["O", 0.1424, 0.8959, 0.6443], ["O", 0.9602, 0.2276, 0.7303], ["O", 0.4645, 0.2643, 0.8811], ["O", 0.9338, 0.3, 0.9588], ["La", 0.1466, 0.5575, 0.9064], ["O", 0.9617, 0.8244, 0.9644], ["Ta", 0.8406, 0.2584, 0.7731], ["Ta", 0.399, 0.3613, 0.626], ["La", 0.6524, 0.6471, 0.9205], ["O", 0.2476, 0.3434, 0.7276], ["O", 0.7729, 0.4871, 0.9543], ["O", 0.0974, 0.1478, 0.5672], ["La", 0.6994, 0.2895, 0.6069], ["O", 0.7471, 0.6905, 0.4725], ["O", 0.4439, 0.3469, 0.7773], ["O", 0.5898, 0.8304, 0.8858], ["O", 0.3051, 0.0018, 0.8585], ["O", 0.733, 0.8226, 0.6626], ["O", 0.8231, 0.7906, 0.8949], ["O", 0.6338, 0.6321, 0.9904], ["O", 0.8611, 0.8759, 0.4509], ["Ta", 0.1089, 0.6305, 0.5027], ["O", 0.7975, 0.7291, 0.5939], ["Ta", 0.9697, 0.8707, 0.9114], ["O", 0.7388, 0.2097, 0.4631], ["O", 0.5551, 0.5909, 0.4461], ["O", 0.1207, 0.6271, 0.9765]]}, "structure_after_r2scan": {"lattice_angstrom": [[11.347, 0.0, 0.0], [0.0, 11.347, 0.0], [0.0, 0.0, 33.452]], "sites_fractional": [["Al", 0.952, 0.9946, 0.4429], ["Ga", 0.2726, 0.2826, 0.4292], ["Al", 0.9735, 0.4768, 0.4257], ["Ga", 0.2661, 0.7796, 0.4218], ["Al", 0.4793, 0.9708, 0.4222], ["Ga", 0.7651, 0.2648, 0.409], ["Al", 0.4766, 0.4904, 0.4174], ["Ga", 0.7731, 0.7668, 0.4225], ["As", 0.1236, 0.3746, 0.3854], ["As", 0.3712, 0.129, 0.386], ["As", 0.1097, 0.891, 0.3894], ["As", 0.3606, 0.627, 0.3791], ["As", 0.6185, 0.3792, 0.3768], ["As", 0.8839, 0.1141, 0.3824], ["As", 0.6251, 0.8672, 0.3811], ["As", 0.8813, 0.6244, 0.3822], ["Al", 0.0041, 0.2471, 0.3401], ["Ga", 0.2426, 0.0022, 0.343], ["Al", 0.0061, 0.7563, 0.3416], ["Ga", 0.244, 0.4981, 0.3385], ["Al", 0.4942, 0.2441, 0.339], ["Ga", 0.7473, 0.9958, 0.3394], ["Al", 0.498, 0.7452, 0.339], ["Ga", 0.7526, 0.5056, 0.3382], ["As", 0.1246, 0.125, 0.2968], ["As", 0.3754, 0.375, 0.2968], ["As", 0.1246, 0.625, 0.2968], ["As", 0.3754, 0.875, 0.2968], ["As", 0.6246, 0.125, 0.2968], ["As", 0.8754, 0.375, 0.2968], ["As", 0.6246, 0.625, 0.2968], ["As", 0.8754, 0.875, 0.2968], ["Al", 0.0, 0.0, 0.2544], ["Ga", 0.25, 0.25, 0.2544], ["Al", 0.0, 0.5, 0.2544], ["Ga", 0.25, 0.75, 0.2544], ["Al", 0.5, 0.0, 0.2544], ["Ga", 0.75, 0.25, 0.2544], ["Al", 0.5, 0.5, 0.2544], ["Ga", 0.75, 0.75, 0.2544], ["As", 0.1246, 0.375, 0.212], ["As", 0.3754, 0.125, 0.212], ["As", 0.1246, 0.875, 0.212], ["As", 0.3754, 0.625, 0.212], ["As", 0.6246, 0.375, 0.212], ["As", 0.8754, 0.125, 0.212], ["As", 0.6246, 0.875, 0.212], ["As", 0.8754, 0.625, 0.212], ["Al", 0.0, 0.25, 0.1696], ["Ga", 0.25, 0.0, 0.1696], ["Al", 0.0, 0.75, 0.1696], ["Ga", 0.25, 0.5, 0.1696], ["Al", 0.5, 0.25, 0.1696], ["Ga", 0.75, 0.0, 0.1696], ["Al", 0.5, 0.75, 0.1696], ["Ga", 0.75, 0.5, 0.1696], ["As", 0.1246, 0.125, 0.1272], ["As", 0.3754, 0.375, 0.1272], ["As", 0.1246, 0.625, 0.1272], ["As", 0.3754, 0.875, 0.1272], ["As", 0.6246, 0.125, 0.1272], ["As", 0.8754, 0.375, 0.1272], ["As", 0.6246, 0.625, 0.1272], ["As", 0.8754, 0.875, 0.1272], ["Al", 0.9944, 0.0006, 0.0839], ["Ga", 0.2515, 0.2514, 0.0831], ["Al", 0.0037, 0.4961, 0.0846], ["Ga", 0.2512, 0.752, 0.0872], ["Al", 0.5013, 0.9996, 0.0829], ["Ga", 0.7544, 0.245, 0.084], ["Al", 0.4988, 0.4987, 0.0853], ["Ga", 0.7492, 0.7567, 0.0829], ["As", 0.1268, 0.3766, 0.039], ["As", 0.3739, 0.1216, 0.0402], ["As", 0.1219, 0.8689, 0.0457], ["As", 0.3767, 0.6317, 0.0449], ["As", 0.6242, 0.3704, 0.0435], ["As", 0.8739, 0.1216, 0.0371], ["As", 0.6268, 0.8833, 0.0366], ["As", 0.884, 0.6281, 0.0444], ["Al", 0.0198, 0.2307, 0.9967], ["Ga", 0.2224, 0.0043, 0.0026], ["Al", 0.0266, 0.7288, 0.0009], ["Ga", 0.2364, 0.533, 0.0027], ["Al", 0.5181, 0.2331, 0.0007], ["Ga", 0.735, 0.021, 0.9882], ["Al", 0.5191, 0.7264, 0.0009], ["Ga", 0.7385, 0.5178, 0.0087], ["O", 0.1325, 0.135, 0.9827], ["O", 0.9244, 0.0501, 0.67], ["O", 0.3094, 0.7329, 0.6809], ["O", 0.319, 0.5153, 0.9531], ["O", 0.9908, 0.4577, 0.5983], ["O", 0.9121, 0.639, 0.6574], ["O", 0.8913, 0.663, 0.817], ["La", 0.8133, 0.819, 0.5257], ["O", 0.5303, 0.4143, 0.598], ["O", 0.7746, 0.102, 0.7427], ["O", 0.5698, 0.5504, 0.7944], ["Ta", 0.5612, 0.1704, 0.9164], ["La", 0.4188, 0.6081, 0.5712], ["O", 0.5247, 0.1887, 0.7268], ["O", 0.3447, 0.3509, 0.5597], ["O", 0.7603, 0.4864, 0.5113], ["La", 0.2449, 0.4285, 0.8061], ["O", 0.9501, 0.291, 0.5223], ["O", 0.774, 0.9806, 0.9351], ["Ta", 0.7175, 0.9284, 0.8797], ["O", 0.6998, 0.2656, 0.5313], ["Ta", 0.8293, 0.1652, 0.6907], ["Ta", 0.3999, 0.334, 0.5072], ["O", 0.3221, 0.7773, 0.5946], ["O", 0.5308, 0.7862, 0.757], ["O", 0.7152, 0.9181, 0.8214], ["Ta", 0.4573, 0.6708, 0.7892], ["O", 0.027, 0.5183, 0.4722], ["La", 0.9069, 0.8651, 0.7979], ["Ta", 0.4975, 0.0956, 0.677], ["O", 0.8821, 0.2992, 0.6574], ["O", 0.6779, 0.1451, 0.6651], ["O", 0.8918, 0.3964, 0.7993], ["O", 0.4051, 0.3799, 0.4454], ["O", 0.3336, 0.1391, 0.697], ["O", 0.4152, 0.9686, 0.6506], ["Ta", 0.9546, 0.0973, 0.5485], ["Ta", 0.9767, 0.1188, 0.8618], ["La", 0.5914, 0.4348, 0.7272], ["Ta", 0.8157, 0.3369, 0.4972], ["La", 0.2634, 0.5358, 0.6909], ["O", 0.8608, 0.3754, 0.4402], ["O", 0.334, 0.5868, 0.7636], ["O", 0.2591, 0.9406, 0.9536], ["O", 0.9615, 0.4848, 0.8973], ["La", 0.6052, 0.0463, 0.7789], ["O", 0.7682, 0.4839, 0.8679], ["Ta", 0.3852, 0.4065, 0.9162], ["Ta", 0.297, 0.8481, 0.6425], ["O", 0.0778, 0.7689, 0.895], ["La", 0.2357, 0.1261, 0.9196], ["O", 0.912, 0.253, 0.8806], ["O", 0.7577, 0.3302, 0.7286], ["O", 0.8967, 0.9608, 0.8619], ["O", 0.4852, 0.2042, 0.633], ["O", 0.2037, 0.5496, 0.538], ["Ta", 0.9163, 0.5173, 0.8382], ["Ta", 0.8413, 0.3734, 0.9205], ["La", 0.135, 0.3491, 0.5619], ["O", 0.0854, 0.5201, 0.8355], ["O", 0.2319, 0.2201, 0.7898], ["O", 0.7531, 0.4857, 0.6369], ["O", 0.9989, 0.7278, 0.5251], ["O", 0.0351, 0.0288, 0.9102], ["O", 0.3808, 0.8729, 0.4398], ["Ta", 0.6337, 0.1222, 0.4987], ["O", 0.2053, 0.7106, 0.4676], ["Ta", 0.6538, 0.8054, 0.7132], ["O", 0.6907, 0.2382, 0.8013], ["O", 0.4482, 0.0544, 0.9219], ["O", 0.4078, 0.73, 0.8362], ["Ta", 0.9323, 0.475, 0.648], ["O", 0.9186, 0.1309, 0.8081], ["La", 0.3837, 0.8535, 0.9059], ["O", 0.0694, 0.4453, 0.6798], ["O", 0.5279, 0.4945, 0.9005], ["Ta", 0.7164, 0.6581, 0.6357], ["Ta", 0.3588, 0.2239, 0.7482], ["La", 0.9386, 0.8617, 0.6334], ["O", 0.5786, 0.963, 0.708], ["O", 0.3786, 0.0667, 0.7788], ["O", 0.6409, 0.0814, 0.8754], ["O", 0.478, 0.7455, 0.9517], ["O", 0.5013, 0.4708, 0.512], ["O", 0.567, 0.66, 0.6182], ["Ta", 0.6294, 0.5882, 0.4943], ["Ta", 0.2337, 0.0578, 0.8131], ["O", 0.3189, 0.4806, 0.8668], ["O", 0.7807, 0.8323, 0.7445], ["O", 0.3191, 0.5119, 0.6245], ["O", 0.6195, 0.1408, 0.9738], ["O", 0.1349, 0.1563, 0.8518], ["O", 0.1157, 0.9588, 0.7969], ["La", 0.1217, 0.2339, 0.6813], ["O", 0.8473, 0.1676, 0.5827], ["O", 0.4833, 0.1941, 0.5129], ["O", 0.462, 0.2921, 0.9556], ["O", 0.2356, 0.293, 0.6289], ["O", 0.7065, 0.0101, 0.528], ["O", 0.5685, 0.0382, 0.4575], ["O", 0.2487, 0.2877, 0.4867], ["O", 0.5842, 0.6938, 0.532], ["O", 0.4382, 0.4037, 0.6806], ["O", 0.6957, 0.2916, 0.9105], ["La", 0.5989, 0.3873, 0.8428], ["O", 0.9602, 0.0572, 0.4909], ["O", 0.9365, 0.9432, 0.5697], ["O", 0.6464, 0.6393, 0.6993], ["O", 0.235, 0.3289, 0.9158], ["O", 0.1408, 0.8942, 0.6446], ["O", 0.9588, 0.2233, 0.7304], ["O", 0.4647, 0.2676, 0.881], ["O", 0.9333, 0.2993, 0.9594], ["La", 0.1456, 0.5629, 0.9065], ["O", 0.9587, 0.8246, 0.9675], ["Ta", 0.8392, 0.2507, 0.7736], ["Ta", 0.3977, 0.3597, 0.6259], ["La", 0.652, 0.6447, 0.9207], ["O", 0.2456, 0.3397, 0.7278], ["O", 0.7792, 0.4891, 0.9548], ["O", 0.0962, 0.1469, 0.5671], ["La", 0.6972, 0.2867, 0.6061], ["O", 0.7447, 0.6924, 0.4718], ["O", 0.4424, 0.3425, 0.7775], ["O", 0.5914, 0.8317, 0.8881], ["O", 0.3011, 0.9982, 0.8585], ["O", 0.7327, 0.8191, 0.6623], ["O", 0.821, 0.7848, 0.8965], ["O", 0.6343, 0.6298, 0.991], ["O", 0.8593, 0.8776, 0.4503], ["Ta", 0.1088, 0.6318, 0.502], ["O", 0.7962, 0.7292, 0.5928], ["Ta", 0.9642, 0.8681, 0.9143], ["O", 0.7374, 0.2102, 0.4627], ["O", 0.5534, 0.5908, 0.4452], ["O", 0.1191, 0.6257, 0.9776]]}, "definitions": "The barrier for holes is the channel's valence edge less the insulator's, and that for electrons is the insulator's conduction edge less the channel's. By our own rule, the glass's valence edge passes over one filled level for every 20 anions, which in oxides usually puts it 0.2 to 0.7 eV under the highest, and with nitrogen can put it further. Its conduction edge passes over up to as many empty levels that are spread over fewer than ten atoms.", "run_times": ["r²SCAN and HSE06 on the channel's crystal in our DFT code (8 atoms): 41 s on 16 vCPUs (AMD EPYC).", "melt, quench and vibrations of the glass with PET-MAD, 6 runs (93 atoms): 1,301 to 1,402 s each on 4 vCPUs (AMD EPYC).", "r²SCAN relaxation of the glass in our DFT code, 6 runs (93 atoms): 274 to 782 s each on 16 vCPUs (AMD EPYC, Intel Xeon).", "levels of the glass in our DFT code, once with HSE06 and twice with dielectric-dependent PBE0, 6 runs (93 atoms): 253 to 1,895 s each on 16 vCPUs (AMD EPYC, Intel Xeon).", "melt and quench of the insulator on the channel with PET-MAD, 10 runs (224 atoms): 870 to 2,498 s each on 16 vCPUs (AMD EPYC, Intel Xeon).", "r²SCAN relaxation of the stack in our DFT code, 10 runs (224 atoms): 222 to 834 s each on 16 vCPUs (AMD EPYC, Intel Xeon)."]}